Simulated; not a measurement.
{"formula": "HfTiZn2In", "space_group": "Amm2", "property": "Bader charges", "method": {"name": "r²SCAN, with Bader's analysis of the density", "program": "our DFT code", "known_error": "In our tests on over 100 crystals, our DFT code's and VASP's mean charges of an element differed by 0.01 e in the median, and by about 0.3 e at most, in perchlorates, where our DFT code's match a calculation with all the electrons."}, "notes": ["A Bader charge is not an oxidation state: in a salt it's usually smaller, and in an alloy it also counts how the atoms share the space.", "Our own script averages the atoms' charges, and gives any maximum of the density on a bond between two like atoms of a non-metal or metalloid to those atoms.", "Electrons between the atoms, as in an electride, count as an atom's unless the density has a maximum there.", "The values leave out spin–orbit coupling."], "structure": {"cell": {"a": 3.079, "b": 4.237, "c": 13.39}, "sites": [["Hf", "2a", 0, 0, 0], ["Ti", "2a", 0, 0, 0.2414], ["Zn", "2b", 0.5, 0, 0.4143], ["Zn", "2b", 0.5, 0, 0.8206], ["In", "2b", 0.5, 0, 0.6233]], "relaxed_in": "r²SCAN", "starting_structure": "a calculated one from the Open Quantum Materials Database"}, "values": {"mean_charges_e": {"Hf": 1.1, "Ti": 1.08, "Zn": -0.71, "In": -0.77}, "mean_basin_volumes_Å3": {"Hf": 16.6, "Ti": 13.0, "Zn": 16.9, "In": 23.8}}, "ground_state": {"method": "r²SCAN", "program": "our DFT code", "energy_above_hull_meV_per_atom": 33, "magnetic_order": "none"}, "run_times": {"this_property": ["Our DFT code, r²SCAN single point with Bader charges (5 atoms, 960 k-points): 66 s on 4 vCPUs (Intel Xeon)."]}}